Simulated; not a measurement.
{"what": "The passage of one Ag atom through graphene with a six-atom hole (one ring) whose 6 rim atoms are replaced by N.", "series": ["Metals through graphene with a six-atom hole (one ring) whose 6 rim atoms are replaced by N (the metal changes)", "Ag through openings in graphene (the opening changes)"], "method": "Plane-wave PAW DFT in our DFT code, with a smooth cutoff about 510 eV, Gaussian smearing of 0.05 eV, a dipole correction and a search for lower electronic states at each minimum and top. Structures, and every value that names no other method, are from r²SCAN+rVV10 on a shifted 2×2 k-mesh, at its own lattice constant. The values of HSE06+rVV10, rev-vdW-DF2, RPBE are single points at those structures, and not their own minima or saddles. HSE06's rVV10 has our DFT code's own fitted damping. RPBE has no dispersion. Each value under energies includes the change that r²SCAN+rVV10 gave on a shifted 4×4 k-mesh. The periodic cell is neutral, with one guest, and the sheet free-standing, with no substrate, metal film or field. Energies are static, with no zero-point or thermal terms, and with collinear spin and no spin–orbit coupling.", "search": "The learned potential PET-MAD-S 1.6 proposed the structures: it dropped the atom on up to ten spots of each face (or of one, where they're alike) and put it at 16 random places in the sheet, all within 3.4 Å of the defect's middle. The minima and tops given here were then relaxed in r²SCAN+rVV10, with every atom free and the cell fixed, the tops by a climbing elastic band. The atom was also dropped into the widest channel in r²SCAN+rVV10 itself. The path is the lowest over all those hops, which may be joined through copies by symmetry. Hops that looked far lower than the highest weren't climbed. No path was tried on which the atom stays behind in place of one of the sheet's, so a lower route may exist.", "lab_check": "The barriers are unchecked, as we found no measured one for a metal's passage through a known opening. Against related measurements, mostly on supported sheets or bulk crystals, r²SCAN+rVV10 missed two of our marks. Taking a top under the free atom's energy plus 0.3 eV as passable, it gave 4 of 5 reported outcomes (3 of them inferred with DFT's help), but not the only one that was blocked, Au at bilayer silica. For K on graphene it gave a binding 46% (0.46 eV) stronger, and a height just over 7% lower, than those on graphite, against marks of 25% and 7%. It met our marks on 6 bond lengths in graphene's holes (1.2% off on average; 4 are EXAFS fits of N-doped carbon powders) and on adatoms' sites and magnetism (5 of 6 right, but not Co's site).", "known_errors": "The search can miss a lower path or minimum. A second one, with other random starts and twice the effort, moved 5 of 58 random cases' barriers by over 0.1 eV: one down by 0.4 eV (53%), and four up by 8 to 14%. Another learned potential led DFT to a barrier over 0.1 eV lower in 2 of 27 (by 4 to 5%), and to such a deeper minimum in 1 of 28 (by 7% of its binding). Cells about twice as large moved 10 barriers by 0.05 eV on average (1.5% of their mean, but 45% of the smallest), and their binding energies by up to 7%, though the cases that depend most on the k-mesh weren't among them. In 4 cases VASP, on the same structures, differed by up to 0.02 eV in the barrier (at most 8%) and up to 0.13 eV in the binding energy (29% of that one).", "definitions": "A minimum counts if the guest has pulled none of the sheet's atoms from its place and lies within 4.2 Å of the defect's axis, or else only where no other was found. A landing is the lowest such one that an atom dropped from that side relaxed into, which can lie within the sheet, or at which the proposed paths stopped at over 0.5 Å from the middle on that side, if the way from there has the same top. A barrier is the path's top over that landing, so it leaves out the energy to get away again afterwards. The binding energy is the free atom's and the empty sheet's, less that of the deepest minimum that counts, which needn't lie on the path. A height is over the sheet's middle plane, as that lies about the atom. The solid metal is fcc Ag.", "empty_sheet": {"cell": "C60N6", "unstrained_lattice_constant_A": 2.455, "faces_are_alike": true, "widest_straight_channel_radius_to_the_nuclei_A": 2.84, "buckling_A": 0.01, "cell_moment_muB": {"r²SCAN+rVV10": 0.0, "HSE06+rVV10": 0.0, "rev-vdW-DF2": 0.0, "RPBE": 0.0}, "work_function_of_the_upper_face_eV": 4.77, "about": "This is the lowest form that was found from starts near the plain cut. One whose atoms have hopped to other sites could be lower.", "largest_move_as_the_opening_relaxed_A": 0.07}, "free_atom_moment_muB": {"r²SCAN+rVV10": 1.0, "HSE06+rVV10": 1.0, "rev-vdW-DF2": 1.0, "RPBE": 1.0}, "outcome": "From above the atom relaxes as far as it does from below, so no barrier was found on the way in. What holds it back is the depth of its minimum. In r²SCAN+rVV10 the opening holds the atom 3.0 eV more tightly than the perfect sheet does, so getting away costs more than passing.", "energies": {"barrier_from_above_eV": {"r²SCAN+rVV10": 0.0}, "binding_energy_eV": {"r²SCAN+rVV10": 3.29, "HSE06+rVV10": 3.04, "rev-vdW-DF2": 2.96, "RPBE": 2.36}, "deepest_minimum_over_the_solid_metal_eV": {"r²SCAN+rVV10": -0.13}, "deepest_minimum_over_an_adatom_on_the_perfect_sheet_eV": {"r²SCAN+rVV10": -3.01, "HSE06+rVV10": -2.86, "rev-vdW-DF2": -2.8, "RPBE": -2.6}}, "agreement": {"binding_energy": "The 4 functionals span 0.93 eV (28% of r²SCAN+rVV10's value), and agree on the sign."}, "landing_from_above": {"height_A": -0.0, "nearest_neighbours_A": {"N": [2.52, 2.54]}, "guest_hirshfeld_moment_muB": 0.0, "guest_bader_charge_e": 0.69, "largest_move_of_a_sheet_atom_A": 0.02, "cell_moment_muB": {"r²SCAN+rVV10": 0.0, "HSE06+rVV10": 0.0, "rev-vdW-DF2": 0.0, "RPBE": 0.0}, "work_function_of_the_upper_face_eV": 3.99}, "structures": {"about": "Cartesian positions in Å, from r²SCAN+rVV10, of the guest and of 24 of the sheet's atoms about its way.", "cell": [[14.728, 0.0, 0.0], [-7.364, 12.755, 0.0], [0.0, 0.0, 14.0]], "empty": ["C -1.16 3.50 0.00", "N 0.00 2.84 0.00", "C -1.22 4.94 0.00", "C 2.45 -2.76 0.00", "N 2.46 -1.42 0.00", "N 2.46 1.42 -0.01", "C 3.62 0.74 -0.01", "C 1.16 3.50 -0.01", "C 2.45 2.76 -0.01", "C 1.22 4.94 0.00", "C 3.62 -0.74 -0.01", "C 4.89 -1.41 -0.01", "C 4.89 1.41 -0.01", "C 3.67 3.53 -0.01", "C -3.62 0.74 0.01", "C -2.45 -2.76 0.01", "C -1.16 -3.50 0.01", "C -3.62 -0.74 0.01", "N -2.46 -1.42 0.01", "N -2.46 1.42 0.00", "C -3.66 3.53 0.00", "C -2.45 2.76 0.00", "N 0.00 -2.84 0.00", "C 1.16 -3.50 0.00"], "landing_from_above": ["Ag 0.16 0.32 0.00", "C -1.17 3.50 0.00", "N 0.00 2.83 0.00", "C -1.22 4.93 0.00", "C 2.44 -2.76 0.00", "N 2.45 -1.41 0.00", "N 2.45 1.42 0.00", "C 3.61 0.74 0.00", "C 1.17 3.51 0.00", "C 2.45 2.77 0.00", "C 1.22 4.93 0.00", "C 3.61 -0.74 0.00", "C 4.88 -1.41 0.00", "C 4.88 1.41 0.00", "C 3.66 3.53 0.00", "C -3.61 0.73 0.00", "C -2.45 -2.76 0.00", "C -1.17 -3.50 0.00", "C -3.61 -0.74 0.00", "N -2.45 -1.42 0.00", "N -2.45 1.41 0.00", "C -3.66 3.53 0.00", "C -2.44 2.76 0.00", "N 0.00 -2.83 0.00", "C 1.16 -3.50 0.00"]}, "run_times": ["relaxation with r²SCAN+rVV10 in our DFT code (2 atoms): 4 s on 8 vCPUs (AMD EPYC).", "starting structures, relaxed by the learned potential PET-MAD-S 1.6 (66 atoms): 56 s on 4 vCPUs (AMD EPYC).", "r²SCAN+rVV10 relaxations in our DFT code, with searches for lower electronic states, 8 runs (66 to 67 atoms): 69 to 466 s each on 16 vCPUs (AMD EPYC).", "a search for resting places and paths, by the learned potential PET-MAD-S 1.6 (67 atoms): 144 s on 8 vCPUs (AMD EPYC).", "single points in our DFT code, with searches for lower electronic states, by r²SCAN+rVV10, rev-vdW-DF2, RPBE, 3 runs (1 to 67 atoms): 39 to 438 s each on 16 vCPUs (AMD EPYC).", "HSE06+rVV10 single point in our DFT code, started from r²SCAN+rVV10's, with searches for lower electronic states (67 atoms): 31 s on one H100.", "HSE06+rVV10 single point in our DFT code, started from r²SCAN+rVV10's, with searches for lower electronic states, 2 runs (1 to 66 atoms): 16 to 32 s each on one H200.", "r²SCAN+rVV10 relaxation of the solid metal in our DFT code (1 atoms): 7 s on 8 vCPUs (AMD EPYC)."]}